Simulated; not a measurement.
{"title": "Next cycle's ligand exchange, on α-cristobalite SiO₂(101) with 4.9 single silanols per nm²: first TaCl₅ binds at O–H and loses Cl as HCl; then H₂O replaces the grafted group's Cl with OH, releasing HCl (four times); and in this step SiH(NMe₂)₃ binds at the grafted group's O–H and loses NMe₂ as HNMe₂", "sort": "next cycle's ligand exchange", "process": "Steps of this sort occur in a precursor's half-cycle of atomic layer deposition. These molecules and this surface are one of many combinations that were calculated for comparison, and need not be a working process.", "equation": "Ta–O–H* + SiH(NMe₂)₃ → Ta–O–SiH(NMe₂)₂* + HNMe₂", "notation": "A star marks what is bound to the surface. The atoms before a grafted atom count the surface's hydrogens that its ligands have taken, and it may be bonded to more. NMe₂ is dimethylamido.", "surface": "α-cristobalite SiO₂(101) with 4.9 single silanols per nm², carrying the product of O–H* + TaCl₅ → O–TaCl₄* + HCl, and then of O–TaCl₄* + H₂O → O–TaCl₃(OH)* + HCl, and then of O–TaCl₃(OH)* + H₂O → O–TaCl₂(OH)₂* + HCl, and then of O–TaCl₂(OH)₂* + H₂O → O–TaCl(OH)₃* + HCl, and then of O–TaCl(OH)₃* + H₂O → O–Ta(OH)₄* + HCl. Its Ta atom is bonded to one O and one OH of the face's own", "molecules": ["TaCl₅, tantalum pentachloride", "H₂O, water", "SiH(NMe₂)₃, tris(dimethylamino)silane (3DMAS)", "HNMe₂, dimethylamine"], "series": [{"series": "on α-cristobalite SiO₂(101) with 4.9 single silanols per nm²: first TaCl₅ binds at O–H and loses Cl as HCl; then H₂O replaces the grafted group's Cl with OH, releasing HCl (four times); and in this step a precursor of Si binds at the grafted group's O–H and loses NMe₂ as HNMe₂", "what_changes": "the rest of the precursor", "here": "SiH(NMe₂)₃"}, {"series": "on α-cristobalite SiO₂(101) with 4.9 single silanols per nm², at a grafted M–OH: SiH(NMe₂)₃ binds at O–H and loses NMe₂ as HNMe₂", "what_changes": "the hydroxide or amide that is grafted beneath", "here": "Ta(OH)₄"}], "method": {"slab": "The slab was cut from the bulk crystal, with two sheets of tetrahedra. Its lowest layers are held at the bulk's places, and their cut bonds are capped with H. Its top was annealed with the learned potential PET-MAD-S 1.6, and r²SCAN+rVV10 then chose among several forms. The cell has r²SCAN+rVV10's own lattice constants. For this record DFT relaxed all but the 40 held atoms of the slab's 120 (TaSi₃₂H₁₉O₆₈), in a periodic cell of 12.86 by 12.86 Å at 99° (1.63 nm²) that is 30 Å high. Any DFT that went into making the slab beforehand, as for its lattice constants, was done in our DFT code, another plane-wave PAW code.", "dft": "Plane-wave PAW DFT in VASP 6.6.1, with a cutoff of 500 eV, the Γ point alone, Gaussian smearing of 0.01 eV and a dipole correction. Each gas is one molecule in a box, at the same cutoff. The PAW datasets are VASP's C_GW_new, H_GW, N_GW_new, O_GW_new, Si and Ta_sv_GW, whose projectors are applied in real space on slabs. Structures were converged on r²SCAN+rVV10's own forces, to 0.03 eV/Å unless a doubt says otherwise, by our optimiser, in which a learned potential only chooses the next point. Each energy is then a single point from a fresh start, with its total moment held at a whole number. Where a closed shell on a slab had orbitals that polarise easily, or a narrow gap, a start with opposed moments was tried too, and a triplet if that won, if the gap was narrow or, in r²SCAN+rVV10, if one atom had filled and empty levels close together. A molecule with a small gap was tried at other total moments. Other methods began from r²SCAN+rVV10's moments, and on a slab kept an open shell's total. The lowest state is given, and that search can miss a lower one. The values in HSE06-D3(BJ), rev-vdW-DF2 and RPBE are such single points on r²SCAN+rVV10's structures, and not those methods' own minima or saddles. RPBE has no dispersion term, so can put a state that dispersion binds, as it does a large adsorbed molecule, far too high. Short launches in RPBE start each run, seed its spins, and print the charges of r²SCAN+rVV10's orbitals, which they then hold still. Their energies and forces, of which VASP can warn, aren't used.", "search": "Paths were searched with the potential PET-MAD (PET-MAD-S 1.6, learned from r²SCAN without spin), with D3(BJ) added. From 12 choices of reacting atoms it relaxed 224 poses with the bonds half made, tried to climb from 32 of them to saddles, and drove the bonds from 20 other starts, and found 35 paths, repeats included. The choices were of these sorts: at an OH bonded to one Ta, with that group's own hydrogen; at an OH bonded to one Ta, whose proton is passed on by an OH bonded to one Si; at an OH bonded to one Ta, whose proton is passed on by an OH bonded to one Ta; at an OH bonded to one Ta, whose proton is passed on by an OH bonded to one Si and one Ta. A second learned potential made 185 further searches for saddles and relaxed 200 poses of the adsorbed gas. The path that is given began as the second potential's proposal. 5 of the lowest paths were then tried in DFT. The record gives one that runs downhill from the gas if there is one, and otherwise the lowest, preferring those without side reactions. Each saddle has a negative curvature in DFT, and was followed down on both sides. A lower path, or another reaction altogether, may exist. Any barrier between the gas and the path's start wasn't searched for in DFT.", "clusters": "A value “on a cluster” is the slab's in HSE06-D3(BJ), plus the named method's less HSE06-D3(BJ)'s on C6H28N3O6Si2Ta, which is cut from each structure around the reacting atoms, with H on its 4 cut bonds. A gas is its own cluster. Those runs are PySCF's, all-electron and scalar-relativistic (X2C), with density fitting and no counterpoise correction. The functionals are in x2c-TZVPPall with added diffuse functions, and the VV10 and rVV10 terms are evaluated on densities that were converged without them. Whatever the cluster leaves out, such as most of a molecule's binding by dispersion, stays the hybrid's. As a test of the cut, the change from r²SCAN+rVV10 to HSE06-D3(BJ) in the reaction energy differs by 0.04 eV between cluster and slab, or 4% of that value. In six other cases, ωB97M-V's values on a cluster lay a mean 0.07 eV (6%) from its values on the whole slab in our DFT code, mostly binding more, and 0.19 eV (25%) for one adsorption.", "zero_point_terms": "They are harmonic, from the vibrations of 16 atoms at and around the reacting bonds, with all the others held. Each is for r²SCAN+rVV10's own states, and needn't suit a method whose value is between others. None is given for a value whose free molecule isn't wholly among those atoms. DFT's are from central differences of 0.03 Å, which soften the turning of an X–H, so that a free H₂'s or HF's reads up to about 200i cm⁻¹. "}, "known_errors": ["This sort of step missed our check against measurements. Against 4 measured apparent activation energies, of silanes with silica's OH and of water with Al–CH₃, with zero-point terms added, r²SCAN+rVV10 was off by 0.27 eV on average (31% of their mean size), and too low in 2. On the same structures the error was 0.26 eV (30%) in HSE06-D3(BJ), 0.28 eV (33%) in rev-vdW-DF2, 0.48 eV (56%) in RPBE. Of 5 differences over 0.3 eV between those cases, r²SCAN+rVV10 had the right sign in 3, and was off by 0.45 eV (55%) on average. One reference was measured in supercritical CO₂, and one is our slope through two measured rates. No barrier of a metal precursor, or on a nitride, was checked. As a rough test of energies, one molecule's ligand exchanges in r²SCAN+rVV10 released this share of a whole cycle's measured heat, which includes the film's condensation: 72% for Al₂O₃. These checks, and any counts of repeated searches, are from calculations in our DFT code, another code. On our DFT code's structures for 81 cases, VASP's barriers and energies differed from that code's by a mean 0.016 eV in r²SCAN+rVV10 (1.4% of their mean size), by 0.009 eV or less in HSE06-D3(BJ) and RPBE (under 1%), and by 0.031 eV in rev-vdW-DF2 (3%). In the 38 quickest of 64 cases that were repeated whole, r²SCAN+rVV10's values differed by a median 0.013 eV (1%). But three of those searches ended with another path or site, and had values up to fourfold, or 1.5 eV, apart.", "In 97 random steps of this kind, searched with one potential, a second search with twice the tries found a path more than 0.1 eV lower, or one with no barrier, in 16, where barriers averaged 0.9 eV. Three slower ones hadn't ended, and neither search can find a mechanism that wasn't among its routes.", "In our DFT code, a finer k-mesh moved barriers and reaction energies by under 0.01 eV on average (under 1%), and by 0.17 eV at most.", "Energies are electronic ones, extrapolated to no smearing, with no zero-point, thermal or entropy terms and no spin–orbit coupling. They hold for this slab and coverage, and the slab's size wasn't varied for this case."], "doubts": ["Some of these results are doubtful; see the notes after them."], "reacting_bonds": {"site_and_mechanism": "at an OH bonded to one Ta, with that group's own hydrogen", "bonds_to_form": ["H118–N124", "Si121–O117"], "bonds_to_break": ["O117–H118"], "bonds_free_to_break_or_stay": ["Si121–N124"]}, "outcome": "Two saddles were found on the path.", "values": [{"quantity": "barrier, for a later part of the step", "definition": "The energy of saddle 2 less that of the adsorbed complex. It's the path's largest rise from a minimum to a later saddle. The path itself starts 0.16 eV above the latter, and no barrier between those two was calculated.", "eV": {"r²SCAN+rVV10": 0.42, "HSE06-D3(BJ)": 0.44, "rev-vdW-DF2": 0.41, "RPBE": 0.31, "ωB97M-V on a cluster": 0.36}, "agreement": "The slab's 3 methods with dispersion span 0.03 eV, or 7% of r²SCAN+rVV10's value.", "zero_point_term_to_add_eV": {"r²SCAN+rVV10": 0.09}}, {"quantity": "saddle's energy from the gas, for a later part of the step", "definition": "The energy of saddle 2 less that of the reactants apart. It's negative where the saddle lies below the gas's level.", "eV": {"r²SCAN+rVV10": -0.93, "HSE06-D3(BJ)": -0.88, "rev-vdW-DF2": -0.84, "RPBE": 0.47, "ωB97M-V on a cluster": -0.94}, "agreement": "The slab's 3 methods with dispersion agree on the sign, and span 0.09 eV, or 10% of r²SCAN+rVV10's value. RPBE, without dispersion, has the opposite sign to r²SCAN+rVV10."}, {"quantity": "reverse barrier, for a part of the step", "definition": "The energy of saddle 2 less that of the path's end. It's the largest such rise on the way back from the path's end.", "eV": {"r²SCAN+rVV10": 0.54, "HSE06-D3(BJ)": 0.6, "rev-vdW-DF2": 0.49, "RPBE": 0.81, "ωB97M-V on a cluster": 0.56}, "agreement": "The slab's 3 methods with dispersion span 0.11 eV, or 20% of r²SCAN+rVV10's value.", "zero_point_term_to_add_eV": {"r²SCAN+rVV10": 0.06}}, {"quantity": "largest rise", "definition": "Each method's own largest rise from one state to a later one, between the reactants and the products, among the states that it calculated. In r²SCAN+rVV10 it's from the path's end to the products apart.", "eV": {"r²SCAN+rVV10": 0.43, "HSE06-D3(BJ)": 0.44, "rev-vdW-DF2": 0.41, "RPBE": 0.47, "ωB97M-V on a cluster": 0.43}, "agreement": "The slab's 3 methods with dispersion span 0.03 eV, or 7% of r²SCAN+rVV10's value.", "zero_point_term_to_add_eV": {"r²SCAN+rVV10": -0.02}}, {"quantity": "adsorption energy", "definition": "The energy of the adsorbed complex less that of the reactants apart. It's negative where the gas binds, before it reacts. Only places near the reacting sites were searched.", "eV": {"r²SCAN+rVV10": -1.35, "HSE06-D3(BJ)": -1.32, "rev-vdW-DF2": -1.25, "RPBE": 0.16, "ωB97M-V on a cluster": -1.3}, "agreement": "The slab's 3 methods with dispersion agree on the sign, and span 0.10 eV, or 7% of r²SCAN+rVV10's value. RPBE, without dispersion, has the opposite sign to r²SCAN+rVV10."}, {"quantity": "reaction energy", "definition": "The energy of the products apart less that of the reactants apart. It's negative where the step releases energy. The surface after was relaxed from this path's end, and may not be in its lowest form.", "eV": {"r²SCAN+rVV10": -1.04, "HSE06-D3(BJ)": -1.08, "rev-vdW-DF2": -0.95, "RPBE": -0.66, "ωB97M-V on a cluster": -1.07}, "agreement": "The slab's 3 methods with dispersion agree on the sign, and span 0.13 eV, or 13% of r²SCAN+rVV10's value. RPBE, without dispersion, has the same sign as r²SCAN+rVV10."}, {"quantity": "reaction energy to the lowest product found", "definition": "The same equation's energy, to the lowest product of a separate search over sites and conformers, which a learned potential proposed and DFT relaxed. No path to that product was calculated. This case's series take this value. Its route or site, before it relaxed: at an OH bonded to one Ta, with that group's own hydrogen. In it O117 is bonded to Si121 and Ta110; Si121 is bonded to H122, O117, N142 and N124. It's the lower of the two in r²SCAN+rVV10, but in RPBE the product of the plain reaction energy lies lower.", "eV": {"r²SCAN+rVV10": -1.22, "HSE06-D3(BJ)": -1.26, "rev-vdW-DF2": -1.11, "RPBE": -0.51}, "agreement": "The slab's 3 methods with dispersion agree on the sign, and span 0.15 eV, or 12% of r²SCAN+rVV10's value. RPBE, without dispersion, has the same sign as r²SCAN+rVV10."}, {"quantity": "reaction energy before anything leaves", "definition": "The energy of the path's end less that of the reactants apart.", "eV": {"r²SCAN+rVV10": -1.47, "HSE06-D3(BJ)": -1.48, "rev-vdW-DF2": -1.33, "RPBE": -0.34, "ωB97M-V on a cluster": -1.5}, "agreement": "The slab's 3 methods with dispersion agree on the sign, and span 0.15 eV, or 10% of r²SCAN+rVV10's value. RPBE, without dispersion, has the same sign as r²SCAN+rVV10."}, {"quantity": "desorption energy of what leaves", "definition": "The energy of the products apart less that of the path's end. It includes the surface's relaxation afterwards, and no barrier to it was searched for.", "eV": {"r²SCAN+rVV10": 0.43, "HSE06-D3(BJ)": 0.41, "rev-vdW-DF2": 0.39, "RPBE": -0.32, "ωB97M-V on a cluster": 0.43}, "agreement": "The slab's 3 methods with dispersion agree on the sign, and span 0.04 eV, or 9% of r²SCAN+rVV10's value. RPBE, without dispersion, has the opposite sign to r²SCAN+rVV10.", "zero_point_term_to_add_eV": {"r²SCAN+rVV10": -0.02}}], "notes": ["No rate is given, since the barrier or the vibrations that were calculated don't support one.", "HSE06-D3(BJ)'s exact exchange is on VASP's coarser grid (PRECFOCK = Fast). "], "states": {"about": "All of these are r²SCAN+rVV10's, unless a key names another method. An atom's number is its place in the cell, and a bonded neighbour is any atom within about 1.3 times the sum of the covalent radii, which at a saddle can be a mere contact. Energies count from the surface before the step, with any arriving gas far away. An imaginary wavenumber is from DFT's curvature along a direction that the optimiser's model gave, so its size is roughly a lower limit. Stiff vibrations are the harmonic ones above 1300 cm⁻¹, of the atoms around the reacting bonds alone. A slab's gap and edges are those of the whole thin slab at its k-points, surface states and underside included, so they aren't the material's own. Where a molecule has no bound empty level, its LUMO is a state of its box. The dipole is the whole cell's, and is positive where its positive end is on top. Bader's charges are from VASP's smooth valence density, in basins that critic2 found, and in tests lay up to 0.23 e from those of our DFT code (about 6% of Si's, and 10% of H's). ", "in_order": [{"state": "the surface before the step", "is": "a minimum", "lengths_Å": {"O117–H118": 0.96}, "stiff_vibrations_per_cm": [3841], "bonded_neighbours_Å": {"O117": "H118 0.96, Ta110 1.88", "H118": "O117 0.96"}, "bader_charges_e": {"O117": -1.23, "H118": 0.69}, "gap_eV": {"r²SCAN+rVV10": 5.74, "HSE06-D3(BJ)": 6.96}, "band_edges_from_the_vacuum_eV": {"r²SCAN+rVV10": {"highest_filled": -7.54, "lowest_empty": -1.79}, "HSE06-D3(BJ)": {"highest_filled": -8.42, "lowest_empty": -1.46}}, "dipole_e_Å": 0.16}, {"state": "the arriving gas", "is": "a molecule of SiC₆H₁₉N₃", "lengths_Å": {"Si121–N124": 1.71}, "bonded_neighbours_Å": {"Si121": "H122 1.49, N124 1.71, N142 1.72, N133 1.72", "N124": "C125 1.45, C123 1.45, Si121 1.71"}, "bader_charges_e": {"Si121": 2.98, "N124": -1.55}, "homo_lumo_gap_eV": {"r²SCAN+rVV10": 4.68, "HSE06-D3(BJ)": 5.06}}, {"state": "the adsorbed complex", "is": "a minimum off the path, the lowest that was found with the gas whole, which may lie at another site", "energy_eV": -1.35, "lengths_Å": {"Si121–N124": 1.75, "N124–H118": 1.62, "N142–H108": 1.72}, "bonded_neighbours_Å": {"H108": "O105 1.00", "H118": "O117 1.03", "Si121": "H122 1.49, N133 1.69, N124 1.75, N142 1.75", "N124": "C125 1.47, C123 1.47, Si121 1.75", "N142": "C143 1.47, C141 1.47, Si121 1.75"}, "bader_charges_e": {"H108": 0.68, "H118": 0.67, "Si121": 2.97, "N124": -1.53, "N142": -1.5, "sum over the atoms from the gas": 0.18}, "gap_eV": {"r²SCAN+rVV10": 4.11, "HSE06-D3(BJ)": 5.11}, "dipole_e_Å": 0.54}, {"state": "the path's start", "is": "a minimum", "energy_eV": -1.19, "lengths_Å": {"H118–N124": 1.1, "Si121–O117": 3.61, "O117–H118": 1.46, "Si121–N124": 1.84}}, {"state": "saddle 1", "is": "a saddle", "energy_eV": -1.0, "lengths_Å": {"H118–N124": 1.02, "Si121–O117": 2.28, "O117–H118": 2.17, "Si121–N124": 1.9}, "angles_deg": {"O117–H118–N124": 101, "Si121–N124–H118": 106, "H118–O117–Si121": 65, "N124–Si121–O117": 75}, "bonded_neighbours_Å": {"O117": "Ta110 1.78, Si121 2.28", "H118": "N124 1.02", "Si121": "H122 1.47, N142 1.70, N133 1.73, N124 1.90, O117 2.28", "N124": "H118 1.02, C123 1.49, C125 1.49, Si121 1.90"}, "bader_charges_e": {"O117": -1.13, "H118": 0.47, "Si121": 2.93, "N124": -1.35}, "gap_eV": {"r²SCAN+rVV10": 4.17, "HSE06-D3(BJ)": 4.97}, "dipole_e_Å": 0.45}, {"state": "intermediate 1", "is": "a minimum", "energy_eV": -1.02, "lengths_Å": {"H118–N124": 1.02, "Si121–O117": 1.92, "O117–H118": 2.21, "Si121–N124": 1.95}}, {"state": "saddle 2", "is": "a saddle", "energy_eV": -0.93, "lengths_Å": {"H118–N124": 1.02, "Si121–O117": 1.8, "O117–H118": 2.18, "Si121–N124": 2.11}, "angles_deg": {"O117–H118–N124": 92, "Si121–N124–H118": 103, "H118–O117–Si121": 79, "N124–Si121–O117": 77}, "bonded_neighbours_Å": {"O117": "Si121 1.80, Ta110 1.82", "H118": "N124 1.02", "Si121": "H122 1.50, N142 1.72, N133 1.76, N124 2.11, O117 1.80", "N124": "H118 1.02, C123 1.48, C125 1.48, Si121 2.11"}, "bader_charges_e": {"O117": -1.28, "H118": 0.44, "Si121": 2.99, "N124": -1.25}, "gap_eV": {"r²SCAN+rVV10": 3.26, "HSE06-D3(BJ)": 4.25}, "dipole_e_Å": 0.09}, {"state": "the path's end", "is": "a minimum", "energy_eV": -1.47, "lengths_Å": {"H118–N124": 1.02, "Si121–O117": 1.66, "O117–H118": 3.15, "Si121–N124": 3.65}, "bonded_neighbours_Å": {"O117": "Si121 1.66, Ta110 1.85", "H118": "N124 1.02", "Si121": "H122 1.49, O117 1.66, N142 1.69, N133 1.70", "N124": "H118 1.02, C125 1.45, C123 1.45"}, "bader_charges_e": {"O117": -1.35, "H118": 0.41, "Si121": 3.01, "N124": -1.15}, "gap_eV": {"r²SCAN+rVV10": 3.29, "HSE06-D3(BJ)": 4.31}, "dipole_e_Å": 0.16}, {"state": "the surface after the step", "is": "a minimum", "lengths_Å": {"Si121–O117": 1.66}, "stiff_vibrations_per_cm": [2212], "bonded_neighbours_Å": {"O117": "Si121 1.66, Ta110 1.86", "Si121": "H122 1.48, O117 1.66, N142 1.70, N133 1.70"}, "bader_charges_e": {"O117": -1.36, "Si121": 3.0}, "gap_eV": {"r²SCAN+rVV10": 3.52, "HSE06-D3(BJ)": 4.54}, "band_edges_from_the_vacuum_eV": {"r²SCAN+rVV10": {"highest_filled": -5.13, "lowest_empty": -1.6}, "HSE06-D3(BJ)": {"highest_filled": -5.8, "lowest_empty": -1.27}}, "dipole_e_Å": 0.26}, {"state": "the leaving gas", "is": "a molecule of C₂H₇N", "lengths_Å": {"H118–N124": 1.01}, "bonded_neighbours_Å": {"H118": "N124 1.01", "N124": "H118 1.01, C125 1.45, C123 1.45"}, "bader_charges_e": {"H118": 0.39, "N124": -1.14}, "homo_lumo_gap_eV": {"r²SCAN+rVV10": 5.13, "HSE06-D3(BJ)": 5.61}}]}, "structures": {"about": "Positions in Å of the reacting groups and the atoms that hold them, with the vacuum along +z. The slab is periodic in its plane, so two bonded atoms may be printed a cell apart. The minima and saddles are r²SCAN+rVV10's."}, "notes_on_the_results": {"doubts": ["At the path's start O117–H118 parted already. No saddle was located for that, and one may lie higher.", "One of the potential's lowest adsorbed complexes reacted as DFT relaxed it, by this step or another, so there may be a way with no barrier, or a deeper well before the saddle."]}, "run_times": ["search for the lowest product with the learned potential PET-MAD and D3(BJ), 6 runs (118 to 149 atoms): 311 to 1,300 s each on 16 vCPUs (AMD EPYC, Intel Xeon).", "first guesses at the step's saddles with the learned potential PET-MAD and D3(BJ), 6 runs (118 to 149 atoms): 310 to 656 s each on 16 vCPUs (AMD EPYC, Intel Xeon).", "relaxations with a learned potential, and not DFT, 7 runs (116 to 149 atoms): 22 to 79 s each on one shared H100.", "checks of the proposed structures with the learned potential PET-MAD and D3(BJ), 7 runs (118 to 149 atoms): 32 to 1,510 s each on 8 vCPUs (AMD EPYC, Intel Xeon).", "search for the step's paths with the learned potential PET-MAD and D3(BJ) (149 atoms): 5,500 s on 16 vCPUs (Intel Xeon).", "searches for saddles and their ends with a learned potential, and not DFT, 3 runs (149 atoms): 41 to 278 s each on one shared H100.", "single points of a molecule or a capped cluster in HSE06-D3(BJ), ωB97M-V, r²SCAN+rVV10, in a triple-zeta basis, in PySCF, 3 runs (10 to 29 atoms): 36 to 279 s each on 8 vCPUs (AMD EPYC).", "single points of a molecule or a capped cluster in HSE06-D3(BJ), ωB97M-V, r²SCAN+rVV10, in a triple-zeta basis, in PySCF, 4 runs (46 atoms): 523 to 637 s each on 32 vCPUs (AMD EPYC, Intel Xeon).", "single points of a molecule or a capped cluster in HSE06-D3(BJ), ωB97M-V, r²SCAN+rVV10, in a triple-zeta basis, in PySCF (36 atoms): 550 s on 16 vCPUs (AMD EPYC)."]}